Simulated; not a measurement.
{"formula": "Ti12IrIn3", "space_group": "P4/mmm", "property": "relaxed structure and formation energy", "method": {"name": "r²SCAN", "program": "dft", "known_error": "On alloys and other crystals with few anions or none in our tests, it missed measured formation enthalpies by 0.05 eV per atom and volumes by 1.5% on average. Its competing phases and elements may have used any of our builds. Put on one zero, their energies agreed within 0.13 meV per atom in nine of ten, but about one magnetic run in fifty ended in another state."}, "notes": ["A learned potential took the relaxation's first steps, and DFT finished it. No distortion of lower symmetry was looked for, except any that an order of spins or orbitals brings, so the crystal may be unstable against one.", "The values with spin–orbit coupling rest on a further run, with no atom moved and the spins started along c. All the others leave it out.", "The hull is built from a list of measured and predicted phases of these elements, in the same method. Most of those were relaxed by a learned potential and then loosely by DFT, which in a few left the potential's cell as it was.", "In our tests the cohesive energies of 22 transition metals missed by 0.4 eV per atom on average, and a compound carries its elements' errors in proportion.", "The states at the Fermi level are averaged over about 0.1 eV.", "A label such as Ti1 counts that element's sites, in the structure's order.", "The formation energy is relative to ω-Ti (lower in r²SCAN than its usual form), fcc Ir and tetragonal In.", "Our list of phases has no other structure of this formula, so none was compared.", "r²SCAN can give a metal moments that are too large, or that the real one lacks, and can choose the wrong order."], "caution": "Some of these results are doubtful; see the notes after them.", "structure": {"cell": {"a": 4.321, "c": 15.362}, "sites": [["Ti", "1a", 0, 0, 0], ["Ti", "1b", 0, 0, 0.5], ["Ti", "2g", 0, 0, 0.2344], ["Ti", "4i", 0, 0.5, 0.1069], ["Ti", "4i", 0, 0.5, 0.3679], ["Ir", "1c", 0.5, 0.5, 0], ["In", "1d", 0.5, 0.5, 0.5], ["In", "2h", 0.5, 0.5, 0.2391]], "relaxed_in": "r²SCAN", "before_relaxation": {"source": "a calculated one from the Alexandria database", "space_group": "P4/mmm", "cell": {"a": 4.231, "c": 15.689}, "sites": [["Ti", "1a", 0, 0, 0], ["Ti", "1b", 0, 0, 0.5], ["Ti", "2g", 0, 0, 0.2381], ["Ti", "4i", 0, 0.5, 0.1066], ["Ti", "4i", 0, 0.5, 0.3707], ["Ir", "1c", 0.5, 0.5, 0], ["In", "1d", 0.5, 0.5, 0.5], ["In", "2h", 0.5, 0.5, 0.2396]]}}, "values": {"formation_energy_eV_per_atom": -0.267, "energy_above_hull_meV_per_atom": 34, "cohesive_energy_eV_per_atom": 4.68, "band_gap_eV": 0.0, "states_at_fermi_level_per_eV_per_atom": 0.76, "unenhanced_sommerfeld_coefficient_mJ_per_K2_per_mol_of_atoms": 1.8, "density_g_per_cm3": 6.43, "volume_Å3_per_atom": 17.93, "magnetic_order": "ferromagnetic", "kind_of_order_is_decided_in_this_method": false, "net_moment_μB_per_formula_unit": 14.34, "formation_energy_with_spin_orbit_eV_per_atom": -0.271, "band_gap_with_spin_orbit_eV": 0.0, "states_at_fermi_level_with_spin_orbit_per_eV_per_atom": 0.76, "dimensions_of_bonding": 3, "is_polar": false, "nearest_neighbours_Å": {"Ti–Ir": 2.71, "Ti–Ti": 2.71, "Ti–In": 2.93}, "neighbours": {"Ti1": "8 Ti at 2.71 Å and 4 Ir at 3.06 Å [distorted cuboctahedron]", "Ti2 and Ti3": "8 Ti at 2.92 to 2.98 Å and 4 In at 3.06 Å [cuboctahedron]", "Ti4": "9 Ti at 2.71 to 3.28 Å, 2 Ir at 2.71 Å and 2 In at 2.97 Å", "Ti5": "4 In (2 at 2.93 and 2 at 2.96 Å) and 8 Ti (2 at 2.96, 2 at 2.98 and 4 at 3.06 Å) [cuboctahedron]", "Ir": "12 Ti (8 at 2.71 and 4 at 3.06 Å) [distorted cuboctahedron]", "In1 and In2": "12 Ti at 2.93 to 3.06 Å [cuboctahedron]"}, "shortest_distances_of_other_pairs_Å": {"Ir–In": 3.67}, "lowest_mixture_of_other_formulas": [{"formula": "Ti3In", "space_group": "I4/mmm", "share_of_atoms": 0.75, "formation_energy_eV_per_atom": -0.197, "structure_is_from": "the Materials Project"}, {"formula": "Ti3Ir", "space_group": "Pm-3n", "share_of_atoms": 0.25, "formation_energy_eV_per_atom": -0.614, "structure_is_from": "the Materials Project"}], "energy_above_that_mixture_meV_per_atom": 34}, "notes_on_the_results": {"notes": ["The magnetic order is undecided, since the lowest states are too close to rank with confidence."]}, "run_times": {"relaxation_and_ground_state": ["The learned potential PET-MAD, first guess at the structure, which DFT may not use (16 atoms): 16 s on 4 vCPUs (AMD EPYC).", "r²SCAN single point, 32 runs (16 atoms): from 10 s (128 k-points, light settings) to 1.8 min (128 k-points, spin-polarised, light settings) on 4 vCPUs, summing to 29 min.", "r²SCAN single point, 32 runs (spin-polarised): from 12 s (16 atoms, 128 k-points, light settings) to 2.6 min (32 atoms, 64 k-points, light settings) on 16 vCPUs (AMD EPYC), summing to 26 min.", "r²SCAN relaxation, 6 runs (16 atoms, spin-polarised): from 22 s (144 k-points, 5 steps) to 51 s (144 k-points, 6 steps) on 16 vCPUs (AMD EPYC), summing to 3.5 min.", "r²SCAN single point, with its SCF unconverged, 3 runs (16 atoms, 128 k-points, spin-polarised, light settings): 2.9 to 6.2 min each on 4 vCPUs (AMD EPYC), summing to 13 min.", "r²SCAN single point, 6 runs (spin-polarised, light settings): from 2.1 min to 4.8 min (both of those: 16 atoms, 128 k-points) on 16 vCPUs, summing to 22 min.", "r²SCAN single point with band energies (16 atoms, 324 k-points, bands at 102 k-points, spin-polarised): 30 s on 16 vCPUs (AMD EPYC).", "r²SCAN single point with density of states (16 atoms, 98 k-points, 784-point k-mesh for the density of states, spin-polarised): 20 s on 16 vCPUs (AMD EPYC).", "r²SCAN+SOC single point with density of states (16 atoms, 98 k-points, 784-point k-mesh for the density of states): 86 s on 16 vCPUs (AMD EPYC).", "Together these used 17 vCPU-hours."]}}